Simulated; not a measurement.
{"formula": "Tl3LaTb2Se6", "space_group": "C2/m", "property": "band gap", "method": {"name": "HSE06, without phonons or spin–orbit coupling, but for the values that name the coupling", "program": "our DFT code", "known_error": "In our tests on six semiconductors with 4f electrons in the core, HSE06's gap was narrower than the measured one, mostly an edge of absorption, by 0.35 eV on average and by up to 0.6."}, "notes": ["Real 4f levels can lie within the gap, and absorb light below it.", "Coordinates of k are in the reciprocal axes of the conventional cell.", "The remaining notes are on the crystal's structure and ground state.", "Tb is calculated as trivalent, with its 4f electrons held in the core, so their moment and levels are left out. Its PAW file is pslibrary's, regenerated with an added f projector that was set by agreement with VASP.", "The ground state's values with spin–orbit coupling are our DFT code's without it, plus the changes that VASP finds in r²SCAN, since our DFT code can't add it with our PAW files that hold 4f electrons in the core."], "values": {"band_gap_eV": 1.83, "gap_type": "indirect", "valence_top_at": "zone-boundary point k = (0, 0, 0.5)", "conduction_bottom_at": "zone-boundary point k = (0.5, 0.5, −0.5)", "least_direct_gap_eV": 2.26, "least_direct_gap_at": "zone-boundary point k = (0, 0, 0.5)", "band_gap_with_spin_orbit_eV": 1.79, "least_direct_gap_with_spin_orbit_eV": 2.09}, "structure": {"cell": {"a": 7.325, "b": 12.679, "c": 8.04, "beta": 107.65}, "sites": [["Tl", "2a", 0, 0, 0], ["Tl", "4g", 0, 0.3358, 0], ["La", "2d", 0, 0.5, 0.5], ["Tb", "4h", 0, 0.1668, 0.5], ["Se", "4i", 0.2239, 0, 0.7073], ["Se", "8j", 0.2428, 0.3273, 0.7105]], "relaxed_in": "r²SCAN+rVV10", "starting_structure": "a calculated one from the Alexandria database"}, "ground_state": {"method": "r²SCAN+rVV10", "program": "our DFT code", "energy_above_hull_meV_per_atom": 4, "band_gap_eV": 1.55, "band_gap_with_spin_orbit_eV": 1.52, "magnetic_order_without_4f_moments": "none"}, "notes_on_the_results": {"notes": ["The gap with spin–orbit coupling is HSE06's, less the 0.04 eV that the coupling takes from the gap in VASP's r²SCAN on this structure. That is only an estimate. The least direct gap with it is estimated in the same way. The coupling can't be added in our DFT code, since our PAW files with 4f electrons in the core are only scalar-relativistic."]}, "run_times": {"this_property": ["Our DFT code, HSE06 single point with band energies (12 atoms, 30 k-points, bands at 8 k-points): 5.2 min on 16 vCPUs (Intel Xeon)."]}}